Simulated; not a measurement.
{"formula": "Sr2Cu4Zn3Ga", "space_group": "P-4m2", "property": "optical response and colour of a metal", "method": {"name": "r²SCAN", "program": "dft", "known_error": "In our tests on 21 metals, its reflectance near 633 nm missed the measured one by 4 percentage points in the median, but by 19 to 28 in copper, TiN and AuAl₂, and in an earlier test by 38 in VN."}, "notes": ["The spectrum is that of independent particles, without local fields or spin–orbit coupling. The free electrons' damping isn't calculated, but taken as 0.1 eV. The transitions between bands are smeared by 0.1 eV, and their lifetimes, which would smooth peaks and dips, are left out.", "A reflectance is a flat surface's at normal incidence, and the colour is that of its mirror reflection in daylight. They and ε are means over polarisations. The film is free-standing and has that mean ε, and the sunlight is AM1.5G. The sphere is far smaller than the wavelength, and a value for a range is a mean over photon energy.", "r²SCAN puts the filled d bands of Cu too high, so any transitions from them begin too low, in a true metal by some tenths of an eV.", "The lowest plasmon is taken as the first energy at which ε₁ rises through zero with an ε₂ under 2, or under 5 if that zero is sharp. The strongest peak of energy loss can lie far higher. Over 8 eV ε₁ often grazes zero, so the plasmon can be many eV wide, and another zero could have counted. Its energy hasn't been tested against measurement."], "structure": {"cell": {"a": 4.378, "c": 9.755}, "sites": [["Sr", "2g", 0, 0.5, 0.2441], ["Cu", "1a", 0, 0, 0], ["Cu", "1b", 0.5, 0.5, 0], ["Cu", "2g", 0, 0.5, 0.6233], ["Zn", "1c", 0.5, 0.5, 0.5], ["Zn", "2g", 0, 0.5, 0.8823], ["Ga", "1d", 0, 0, 0.5]], "relaxed_in": "r²SCAN", "starting_structure": "a calculated one from the Alexandria database"}, "values": {"unscreened_plasma_energy_of_free_electrons_eV": 4.92, "least_unscreened_plasma_energy_over_polarisations_eV": 3.93, "polarisation_of_plasmon_and_onset": "across c", "lowest_plasmon_eV": 11.22, "interband_onset_eV": null, "reflectance_percent": {"450 nm": 71, "550 nm": 75, "633 nm": 76, "650 nm": 76}, "permittivity_at_633_nm": {"ε1": -17, "ε2": 14}, "interband_ε2": {"0.5 eV": 101, "0.75 eV": 58, "1 eV": 41, "1.25 eV": 35, "1.5 eV": 26, "2 eV": 13, "3 eV": 4.5, "5 eV": 3.8}, "plasmonic_quality_−ε1/ε2_at_633_nm": 1.3, "colour_CIELAB": {"L*": 90, "a*": -1, "b*": 3, "C*": 3}, "sunlight_absorbed_by_an_opaque_piece_percent": 25, "daylight_through_a_10_nm_film_percent": 31, "width_of_hyperbolic_range_eV": 0.0, "absorption_of_a_small_sphere_in_water_um2_per_um3": {"400 to 700 nm": 25, "700 to 1350 nm": 3.3}, "mean_interband_ε2_from_800_to_2500_nm": 47}, "ground_state": {"method": "r²SCAN", "program": "dft", "energy_above_hull_meV_per_atom": 65, "magnetic_order": "none"}, "notes_on_the_results": {"notes": ["The free electrons' plasma energy is 4.92 eV (5.4 across c and 3.9 along c). The plasmon is given for light polarised across c, where the crystal conducts best. With the transitions between bands, the lowest plasmon lies at 11.22 eV, where that polarisation's ε₁ rises through zero and ε₂, with the free electrons' part, is 0.72.", "For light polarised across c, the ε₂ of the transitions between bands is already over 1 at 0.3 eV, the lowest energy that is looked at, so no onset is given. A clear window, in which it stays under 1 just above the plasmon, is looked for only where the plasmon lies under 5 eV.", "At 633 nm, depending on the polarisation, it reflects 77% across c and 74% along c, a contrast of 3 points.", "The absorption of a small sphere of it in water has no strong, clear peak between 0.5 and 5 eV, but rises to 115 μm² per μm³ by 5 eV. The sphere's plasmon needs ε₁ near −3.5 and a small ε₂.", "From 4.07 eV to 4.49 eV, ε₁ is negative for one polarisation and positive for another. But to count as hyperbolic it has to be larger in size than ε₂ in both, and no such range is 0.05 eV wide. Within that stretch it comes nearest at 4.36 eV, where ε is −2.2 + 3.9i across c and 0.83 + 5.8i along c."]}, "run_times": {"this_property": ["r²SCAN single point with independent-particle optics (10 atoms, 294 k-points, 147-point k-mesh for the optics, 141 bands, k·p interpolation between the k-points): 1.7 min on 4 vCPUs (AMD EPYC)."]}}